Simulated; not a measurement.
{"formula": "LaIn3", "space_group": "Pm-3m", "property": "sound speeds, the Debye temperature, and rough estimates of the thermal conductivity", "method": {"name": "Christoffel's equation for sound, starting from the crystal as relaxed in vdW-DF3-opt2", "program": "VASP 6.6.1", "run_in": "vdW-DF3-opt2", "by_quantity": ["Debye temperature, longitudinal speed of sound, transverse speed of sound: vdW-DF3-opt2, from the elastic constants"], "in_general": "The elastic constants, from strained cells in the ground state's own method, give the speeds and the Debye temperature. Cahill's model gives the conductivity of a glass, and Slack's formula a rough one for the crystal, with no scattering calculated and the anharmonicity guessed from Poisson's ratio. In our test on 51 measured crystals, with r²SCAN's elastic constants, Slack's was typically off by a factor of 2.6, either way. The ground state's own program gives the stresses. Our own scripts fit the elastic constants to them, and apply the published formulas."}, "structure": {"cell": {"a": 4.747}, "sites": [["La", "1a", 0, 0, 0], ["In", "3c", 0, 0.5, 0.5]], "relaxed_in": "vdW-DF3-opt2", "starting_structure": "a calculated one from the Materials Project"}, "values": {"longitudinal_sound_speed_of_a_polycrystal_in_km/s": 3.52, "shear_sound_speed_of_a_polycrystal_in_km/s": 1.96, "Debye_mean_of_the_sound_speeds_in_km/s": 2.18, "highest_sound_speed_in_any_direction_in_km/s": 3.59, "lowest_sound_speed_in_any_direction_in_km/s": 1.82, "acoustic_impedance_of_a_polycrystal_in_MRayl": 26.4, "Debye_temperature_from_the_elastic_constants_in_K": 217, "least_lattice_thermal_conductivity_at_300_K_by_Cahill's_model_in_W/(m_K)": 0.45, "lattice_thermal_conductivity_at_300_K_by_Slack's_formula_in_W/(m_K)": null}, "notes_on_the_results": {"notes": ["Sound, from the elastic constants by VASP's vdW-DF3-opt2: in a polycrystal 3.52 km/s lengthwise and 1.96 in shear, from a bulk modulus of 54.5 GPa, a shear modulus of 28.9 GPa and a density of 7.50 g/cm³. Its acoustic impedance is 26.4 MRayl.", "The three waves' speeds in km/s are 3.42, 2.06 and 2.06 along a. Over all directions they range from 1.82 to 3.59.", "Debye temperature: 217 K, from a mean speed of 2.18 km/s, which is over the single crystal's directions and weights the slowest waves most.", "Cahill's model gives 0.45 W/(m K) at 300 K for the conductivity that its lattice would have as a glass, which is roughly the least that it could have.", "In vdW-DF3-opt2 it is a metal, whose electrons carry and scatter heat, so Slack's estimate is left out."]}, "run_times": {"this_calculation": ["The learned potential PET-OMat, finite-difference Hessian to precondition DFT's relaxation, 2 runs (4 atoms): 1 s each on 4 vCPUs (Intel Xeon).", "VASP, vdW-DF3-opt2 relaxation in a fixed cell for the elastic constants, 2 runs (4 atoms, 16×16×16 k-mesh, 1 step): 4.7 min each on 16 vCPUs (AMD EPYC).", "Together these used 2.5 vCPU-hours."]}}